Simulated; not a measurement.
{"material": "amorphous Al₀.₉Tm₀.₁O₁.₅ on GaN", "family": "amorphous insulators on GaN and silicon carbide", "design": {"channel": "GaN", "host": "Al", "guest": "Tm", "share": 0.1, "nitrogen": 0}, "what": "one cell of amorphous Al₀.₉Tm₀.₁O₁.₅", "formula": "Al43Tm5O72", "method": "Quenched from the melt with the learned potential PET-MAD, which also gave the vibrations, and relaxed with its cell in r²SCAN (our DFT code). The gap with vibrations is from one snapshot, so its difference from the gap at rest is noisy. A gap is at Γ. It passes over one filled level for every 20 anions, and up to as many empty ones that are spread over fewer than ten atoms. Our DFT code is version 0.2.0, and VASP is version 6.6.1, in our patched build r10. PET-MAD gives forces in two ways, as the gradient of its energy and by a quicker direct prediction, which needn't agree with it. This cell was quenched with the gradient, and the glasses in the method's own check against measurements with the direct forces. The optical permittivity is from r²SCAN in VASP.", "check_against_measurements": {"summary": "Barriers for holes were compared with 18 photoemission values from three groups, mostly of simple oxides on GaN. A change of insulator within one group's values was 0.63 eV off, against 1.03 eV for predicting no change, but among the metal oxides alone it was hardly better than predicting no change. Barriers for electrons failed the same check (1.6 eV off, no better than no change), and oxynitrides, the interface's own dipole and the other properties are unchecked.", "properties": {"barrier for holes": {"bar": "missed, with an error in a change of 0.63 eV, where 0.5 was allowed and predicting no change gives 1.03", "least_change_taken_as_resolved": "0.65 eV"}}, "failed": {"barrier for electrons": "an error in a change of 1.63 eV, against a bar of 0.50 and 1.60 for predicting no change"}}, "known_limit": "Against 12 measured cases on GaN and SiC, ten of this method's conduction edges were within about 0.8 eV, as often high as low. MgO's was about 3 eV too low, and that of an oxide of Al and Ti 1.5 eV too high. So a change in the barrier for electrons between insulators was no better than predicting none. Where our DFT code holds a lanthanide's 4f shell in the core, it uses pslibrary's PAW files with an added f projector. That projector was set by agreement with VASP, so a repeat in VASP isn't wholly independent.", "caveats": ["The learned potential treated Tm as Lu. DFT has Tm with its 4f shell in the core, so the edges leave out any 4f levels.", "By our own rule, a cell is partly crystallised if its cations' strongest Bragg peak is over half a perfect crystal's. Glassy ones have 0.15 to 0.4 of it, and some lie between.", "The hybrid's gaps of these glasses can miss those of real films by about 2 eV either way. Silica's is 9.9 eV against a measured 8.9 (Afanas'ev and Stesmans, 2000), and MgO's barriers on GaN are 2.3 eV for holes and 0.1 for electrons, against a measured 1.2 and 2.8 (Supardan and colleagues, 2019)."], "quench_ps": 14.4, "partly_crystallised": false, "density_g_cm3": 3.76, "optical_permittivity_zz": 2.79, "gap_ev": {"r2scan": 4.444, "hse06": 5.519, "dielectric_dependent_pbe0": 7.345, "dielectric_dependent_pbe0_with_vibrations": 7.09}, "cations": {"Al": {"anions_around": 4.419, "median_bond_angstrom": 1.804}, "Tm": {"anions_around": 6.4, "median_bond_angstrom": 2.23}}, "largest_force_left_ev_angstrom": 0.04, "structure_from_learned_potential": {"lattice_angstrom": [[11.133, 0.0, 0.0], [0.0, 11.133, 0.0], [0.0, 0.0, 11.133]], "sites_fractional": [["O", 0.2248, 0.7476, 0.3681], ["Al", 0.2062, 0.1, 0.2016], ["Al", 0.9582, 0.4087, 0.7003], ["Al", 0.2431, 0.7326, 0.8613], ["Al", 0.7169, 0.8295, 0.7029], ["O", 0.5112, 0.0683, 0.5194], ["O", 0.0506, 0.3149, 0.7835], ["O", 0.8781, 0.0924, 0.7995], ["O", 0.2311, 0.5286, 0.5526], ["Al", 0.0768, 0.7568, 0.3428], ["O", 0.9775, 0.3861, 0.4018], ["Al", 0.2409, 0.3866, 0.0569], ["O", 0.4669, 0.637, 0.5435], ["O", 0.8603, 0.9615, 0.2451], ["Al", 0.7249, 0.131, 0.7446], ["Al", 0.6191, 0.7537, 0.1778], ["O", 0.5081, 0.4188, 0.93], ["Al", 0.619, 0.4756, 0.0212], ["O", 0.5341, 0.14, 0.0666], ["Al", 0.433, 0.5879, 0.1647], ["O", 0.0946, 0.4617, 0.0516], ["O", 0.9206, 0.6238, 0.9832], ["O", 0.4278, 0.3418, 0.2275], ["O", 0.0918, 0.7646, 0.6242], ["O", 0.2087, 0.2523, 0.1335], ["O", 0.1469, 0.7472, 0.9978], ["Al", 0.8779, 0.7954, 0.248], ["O", 0.6212, 0.7793, 0.0128], ["Al", 0.382, 0.5125, 0.5896], ["O", 0.4103, 0.4896, 0.7396], ["O", 0.6701, 0.23, 0.8537], ["O", 0.444, 0.8793, 0.389], ["Al", 0.455, 0.7637, 0.6453], ["O", 0.7119, 0.0288, 0.9663], ["O", 0.3821, 0.9099, 0.6398], ["O", 0.6554, 0.2149, 0.6186], ["O", 0.6177, 0.9281, 0.1883], ["O", 0.7004, 0.5734, 0.9216], ["Al", 0.6058, 0.8763, 0.4225], ["Al", 0.3529, 0.423, 0.3366], ["O", 0.0314, 0.5084, 0.6073], ["O", 0.5824, 0.1454, 0.3122], ["Al", 0.9896, 0.0139, 0.3301], ["Al", 0.4766, 0.1953, 0.207], ["Al", 0.0011, 0.1791, 0.86], ["Tm", 0.5114, 0.3079, 0.7678], ["Al", 0.4026, 0.0353, 0.4012], ["Al", 0.9128, 0.1061, 0.1014], ["Al", 0.8767, 0.5062, 0.3397], ["O", 0.3975, 0.3781, 0.4878], ["O", 0.7594, 0.2485, 0.4278], ["O", 0.4398, 0.1151, 0.7862], ["O", 0.8747, 0.3124, 0.6102], ["Al", 0.9111, 0.2529, 0.4685], ["O", 0.3175, 0.2818, 0.6945], ["O", 0.6048, 0.819, 0.568], ["Al", 0.1469, 0.6191, 0.6596], ["Al", 0.5801, 0.9739, 0.04], ["O", 0.2767, 0.371, 0.906], ["O", 0.6498, 0.9921, 0.7214], ["O", 0.8592, 0.458, 0.8055], ["O", 0.2227, 0.8881, 0.8256], ["Al", 0.0735, 0.6067, 0.9737], ["Al", 0.2228, 0.8697, 0.6643], ["O", 0.1563, 0.1415, 0.8594], ["Al", 0.8395, 0.9645, 0.8974], ["Al", 0.7276, 0.3565, 0.5539], ["O", 0.9764, 0.1136, 0.4575], ["O", 0.5861, 0.5728, 0.1386], ["O", 0.1524, 0.0303, 0.34], ["O", 0.9892, 0.8704, 0.4167], ["Tm", 0.8789, 0.428, 0.0023], ["O", 0.3811, 0.6707, 0.9164], ["Al", 0.2056, 0.2812, 0.8001], ["O", 0.8002, 0.8188, 0.8619], ["Al", 0.1182, 0.4298, 0.484], ["Al", 0.4961, 0.02, 0.6734], ["O", 0.66, 0.7468, 0.3442], ["Tm", 0.0516, 0.3402, 0.219], ["Tm", 0.3089, 0.033, 0.9115], ["O", 0.2989, 0.1163, 0.4917], ["O", 0.7094, 0.3532, 0.0488], ["Al", 0.7312, 0.541, 0.766], ["O", 0.7477, 0.6664, 0.6753], ["Al", 0.3738, 0.7418, 0.3317], ["Al", 0.7095, 0.041, 0.2556], ["O", 0.014, 0.142, 0.2169], ["Al", 0.1387, 0.0985, 0.4902], ["O", 0.5525, 0.7703, 0.7712], ["Al", 0.9893, 0.879, 0.5784], ["O", 0.7834, 0.7354, 0.1422], ["O", 0.4522, 0.9197, 0.9635], ["O", 0.2946, 0.7153, 0.6952], ["O", 0.0337, 0.8174, 0.1983], ["Al", 0.7776, 0.7095, 0.9804], ["O", 0.8933, 0.4464, 0.196], ["O", 0.8505, 0.8889, 0.6368], ["Al", 0.6799, 0.197, 0.0131], ["O", 0.4464, 0.7458, 0.1879], ["O", 0.7075, 0.9974, 0.4138], ["O", 0.96, 0.9757, 0.007], ["O", 0.1436, 0.2718, 0.5259], ["Al", 0.4998, 0.7763, 0.916], ["O", 0.7678, 0.1464, 0.1482], ["O", 0.6482, 0.4485, 0.6604], ["Al", 0.303, 0.2617, 0.5453], ["O", 0.1982, 0.9952, 0.0814], ["O", 0.3931, 0.5742, 0.3182], ["Al", 0.6448, 0.1386, 0.4645], ["O", 0.334, 0.5129, 0.0691], ["O", 0.3605, 0.0953, 0.2557], ["O", 0.9428, 0.2303, 0.9989], ["Al", 0.0895, 0.8817, 0.0635], ["O", 0.1461, 0.6013, 0.8266], ["Tm", 0.6574, 0.6316, 0.5117], ["Al", 0.3788, 0.5051, 0.8964], ["O", 0.7589, 0.4846, 0.4446], ["O", 0.1931, 0.4169, 0.3357], ["O", 0.9419, 0.6572, 0.3376], ["O", 0.1209, 0.9829, 0.6004]]}, "structure_after_r2scan": {"lattice_angstrom": [[11.364, -0.119, 0.04], [-0.119, 10.825, 0.032], [0.04, 0.032, 11.336]], "sites_fractional": [["O", 0.2233, 0.7498, 0.3491], ["Al", 0.2212, 0.1014, 0.1957], ["Al", 0.9575, 0.4088, 0.7023], ["Al", 0.2406, 0.7331, 0.8574], ["Al", 0.7296, 0.8357, 0.6963], ["O", 0.514, 0.0704, 0.5265], ["O", 0.0501, 0.3131, 0.7801], ["O", 0.8767, 0.0956, 0.8052], ["O", 0.2312, 0.5242, 0.5607], ["Al", 0.0773, 0.7632, 0.3347], ["O", 0.9806, 0.3871, 0.406], ["Al", 0.2279, 0.3919, 0.0495], ["O", 0.468, 0.6328, 0.5512], ["O", 0.8581, 0.9544, 0.251], ["Al", 0.7299, 0.1355, 0.7467], ["Al", 0.6145, 0.7458, 0.1778], ["O", 0.5048, 0.4116, 0.9298], ["Al", 0.6141, 0.4721, 0.0178], ["O", 0.535, 0.1406, 0.07], ["Al", 0.4324, 0.5751, 0.1704], ["O", 0.0883, 0.4689, 0.0498], ["O", 0.9152, 0.6304, 0.9839], ["O", 0.4342, 0.3469, 0.2389], ["O", 0.0986, 0.7674, 0.6209], ["O", 0.2043, 0.2569, 0.1345], ["O", 0.1417, 0.7553, 0.9896], ["Al", 0.8793, 0.7886, 0.2354], ["O", 0.6164, 0.781, 0.0109], ["Al", 0.3783, 0.5103, 0.597], ["O", 0.4129, 0.4822, 0.742], ["O", 0.6726, 0.2332, 0.8547], ["O", 0.447, 0.8814, 0.3852], ["Al", 0.453, 0.7589, 0.6503], ["O", 0.7071, 0.0277, 0.9677], ["O", 0.3867, 0.907, 0.6351], ["O", 0.66, 0.2149, 0.6215], ["O", 0.6172, 0.9231, 0.1885], ["O", 0.6989, 0.5712, 0.9201], ["Al", 0.6017, 0.867, 0.4212], ["Al", 0.3527, 0.4206, 0.3466], ["O", 0.0319, 0.5083, 0.6068], ["O", 0.5673, 0.1398, 0.3236], ["Al", 0.9859, 0.0213, 0.3289], ["Al", 0.4811, 0.1993, 0.2069], ["Al", 0.0015, 0.1792, 0.8658], ["Tm", 0.5165, 0.3045, 0.7644], ["Al", 0.423, 0.0475, 0.3931], ["Al", 0.9046, 0.1136, 0.1052], ["Al", 0.8778, 0.5055, 0.3436], ["O", 0.3975, 0.3776, 0.496], ["O", 0.7618, 0.244, 0.4309], ["O", 0.4535, 0.1076, 0.7864], ["O", 0.8759, 0.3104, 0.6111], ["Al", 0.9107, 0.2501, 0.4707], ["O", 0.3173, 0.2658, 0.7003], ["O", 0.6095, 0.8186, 0.5684], ["Al", 0.1463, 0.6189, 0.6604], ["Al", 0.5777, 0.9663, 0.0428], ["O", 0.2658, 0.3767, 0.9017], ["O", 0.6601, 0.9912, 0.7189], ["O", 0.8616, 0.4587, 0.8075], ["O", 0.2296, 0.8925, 0.8178], ["Al", 0.0646, 0.6133, 0.9667], ["Al", 0.2295, 0.8725, 0.6593], ["O", 0.1533, 0.1417, 0.8671], ["Al", 0.8354, 0.9684, 0.9035], ["Al", 0.733, 0.3555, 0.5572], ["O", 0.9813, 0.1127, 0.4611], ["O", 0.582, 0.568, 0.1353], ["O", 0.1458, 0.0496, 0.3252], ["O", 0.0042, 0.8773, 0.4161], ["Tm", 0.8745, 0.4307, 0.0109], ["O", 0.3733, 0.6681, 0.9141], ["Al", 0.2012, 0.2809, 0.7965], ["O", 0.7991, 0.8211, 0.8602], ["Al", 0.1209, 0.4265, 0.4884], ["Al", 0.506, 0.0116, 0.6739], ["O", 0.647, 0.7339, 0.3435], ["Tm", 0.0535, 0.3447, 0.2258], ["Tm", 0.3139, 0.0374, 0.9073], ["O", 0.306, 0.1195, 0.4724], ["O", 0.706, 0.3529, 0.0512], ["Al", 0.7365, 0.541, 0.768], ["O", 0.748, 0.6698, 0.6777], ["Al", 0.3718, 0.7465, 0.3216], ["Al", 0.7116, 0.0319, 0.2564], ["O", 0.9859, 0.1568, 0.2267], ["Al", 0.1455, 0.1018, 0.4789], ["O", 0.5434, 0.7736, 0.7738], ["Al", 0.0006, 0.8848, 0.5741], ["O", 0.7764, 0.732, 0.1386], ["O", 0.4472, 0.9192, 0.9697], ["O", 0.2932, 0.7103, 0.6964], ["O", 0.0316, 0.8202, 0.1918], ["Al", 0.7713, 0.7121, 0.9784], ["O", 0.8939, 0.445, 0.2021], ["O", 0.8635, 0.8919, 0.6321], ["Al", 0.6767, 0.1945, 0.012], ["O", 0.4461, 0.7407, 0.1829], ["O", 0.7029, 0.9931, 0.411], ["O", 0.9541, 0.9808, 0.0118], ["O", 0.1507, 0.2682, 0.5315], ["Al", 0.4944, 0.7751, 0.9171], ["O", 0.7594, 0.1428, 0.149], ["O", 0.654, 0.4492, 0.6615], ["Al", 0.3066, 0.2547, 0.5518], ["O", 0.1979, 0.0001, 0.0765], ["O", 0.3927, 0.5756, 0.3227], ["Al", 0.6464, 0.135, 0.4685], ["O", 0.3356, 0.5053, 0.0712], ["O", 0.3662, 0.0919, 0.2461], ["O", 0.9392, 0.2347, 0.9993], ["Al", 0.0862, 0.8883, 0.0597], ["O", 0.1355, 0.6048, 0.8233], ["Tm", 0.6542, 0.6264, 0.5189], ["Al", 0.3798, 0.5003, 0.8962], ["O", 0.7646, 0.4845, 0.4499], ["O", 0.1959, 0.414, 0.3445], ["O", 0.9395, 0.6616, 0.3317], ["O", 0.1339, 0.9888, 0.5939]]}, "run_times": ["r²SCAN and HSE06 on the channel's crystal in our DFT code (4 atoms): 11 s on 16 vCPUs (Intel Xeon).", "melt and quench of the insulator on the channel with PET-MAD, 10 runs (302 atoms): 809 to 3,175 s each on 16 vCPUs (AMD EPYC, Intel Xeon).", "r²SCAN relaxation of the stack in our DFT code, 10 runs (392 atoms): 352 to 1,225 s each on 16 vCPUs (AMD EPYC, Intel Xeon).", "melt, quench and vibrations of the glass with PET-MAD, on its energy's gradient, 6 runs (120 atoms): 2,624 to 3,405 s each on 4 vCPUs (AMD EPYC, Intel Xeon).", "r²SCAN relaxation of the glass in our DFT code, 6 runs (120 atoms): 101 to 210 s each on 16 vCPUs (AMD EPYC, Intel Xeon).", "levels of the glass in our DFT code, once with HSE06 and twice with dielectric-dependent PBE0, 6 runs (120 atoms): 159 to 595 s each on 16 vCPUs (AMD EPYC, Intel Xeon)."]}